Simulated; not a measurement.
{"formula": "MgCoGa3", "space_group": "Pnma", "property": "relaxed structure and formation energy", "method": {"name": "r²SCAN", "program": "dft", "known_error": "On alloys and other crystals with few anions or none in our tests, it missed measured formation enthalpies by 0.05 eV per atom and volumes by 1.5% on average. Its competing phases and elements may have used any of our builds. Put on one zero, their energies agreed within 0.13 meV per atom in nine of ten, but about one magnetic run in fifty ended in another state."}, "notes": ["DFT took every step of the relaxation. No distortion of lower symmetry was looked for, except any that an order of spins or orbitals brings, so the crystal may be unstable against one.", "The hull is built from a list of measured and predicted phases of these elements, in the same method. Most of those were relaxed by a learned potential and then loosely by DFT, which in a few left the potential's cell as it was.", "In our tests the cohesive energies of 22 transition metals missed by 0.4 eV per atom on average, and a compound carries its elements' errors in proportion.", "The states at the Fermi level are averaged over about 0.1 eV.", "A label such as Ga1 counts that element's sites, in the structure's order.", "The formation energy is relative to hcp Mg, ferromagnetic fcc Co (lower in r²SCAN than its usual form) and α-Ga.", "Our list of phases has no other structure of this formula, so none was compared.", "r²SCAN puts the magnetic metals Cr, Fe and Co too low in energy beside many of their compounds, so one that has been made can seem unstable, most of all where that element is among its competing phases. In our tests, the formation energies of CoSb, Co₂P, Zr₂Co, HfCo₂, FeGe, FeSi and Cr₃Si lay about 0.1 to 0.2 eV per atom above measured ones, but those of Pt's alloys with Cr or Fe (CrPt₃, FePt, FePt₃ and Fe₃Pt) lay about as far below."], "structure": {"cell": {"a": 8.084, "b": 3.827, "c": 10.27}, "sites": [["Mg", "4c", 0.1805, 0.25, 0.0102], ["Co", "4c", 0.1376, 0.25, 0.6439], ["Ga", "4c", 0.0472, 0.25, 0.4194], ["Ga", "4c", 0.334, 0.25, 0.2865], ["Ga", "4c", 0.4158, 0.25, 0.7081]], "relaxed_in": "r²SCAN", "before_relaxation": {"source": "a calculated one from the Alexandria database", "space_group": "Pnma", "cell": {"a": 8.228, "b": 3.903, "c": 10.247}, "sites": [["Mg", "4c", 0.1854, 0.25, 0.0102], ["Co", "4c", 0.1356, 0.25, 0.6456], ["Ga", "4c", 0.0474, 0.25, 0.4181], ["Ga", "4c", 0.3348, 0.25, 0.2894], ["Ga", "4c", 0.4133, 0.25, 0.7065]]}}, "values": {"formation_energy_eV_per_atom": -0.125, "energy_above_hull_meV_per_atom": 85, "cohesive_energy_eV_per_atom": 3.12, "band_gap_eV": 0.0, "states_at_fermi_level_per_eV_per_atom": 0.55, "unenhanced_sommerfeld_coefficient_mJ_per_K2_per_mol_of_atoms": 1.29, "density_g_per_cm3": 6.11, "volume_Å3_per_atom": 15.89, "magnetic_order": "none", "list_of_orders": [{"order": "spins opposed in all of the Co–Co pairs at 3.84 Å (0.4 μB on Co)", "energy_meV_per_magnetic_atom": -1.9}, {"order": "no moments", "energy_meV_per_magnetic_atom": 0}], "dimensions_of_bonding": 3, "is_polar": false, "nearest_neighbours_Å": {"Co–Ga": 2.34, "Mg–Co": 2.78}, "neighbours": {"Mg": "2 Co at 2.78 Å, 10 Ga (9 at 2.90 to 3.10 and 1 at 3.49 Å) and 2 Mg at 3.50 Å", "Co": "7 Ga at 2.34 to 2.51 Å and 2 Mg at 2.78 Å", "Ga1": "3 Co (1 at 2.42 and 2 at 2.51 Å), 6 Ga at 2.64 to 2.91 Å and 3 Mg (1 at 3.05 and 2 at 3.06 Å) [distorted cuboctahedron]", "Ga2": "2 Co at 2.42 Å (104° apart), 6 Ga at 2.69 to 2.90 Å and 4 Mg (2 at 2.99, 1 at 3.10 and 1 at 3.49 Å)", "Ga3": "2 Co at 2.34 and 2.35 Å (156° apart), 6 Ga (2 at 2.78, 2 at 2.90 and 2 at 2.91 Å) and 3 Mg (2 at 2.90 and 1 at 3.10 Å)"}, "shortest_distances_of_other_pairs_Å": {"Co–Co": 3.83}, "lowest_mixture_of_other_formulas": [{"formula": "MgCo2Ga5", "space_group": "Pnnm", "share_of_atoms": 0.8, "formation_energy_eV_per_atom": -0.22, "structure_is_from": "our own calculations"}, {"formula": "MgGa", "space_group": "Cmcm", "share_of_atoms": 0.2, "formation_energy_eV_per_atom": -0.173, "structure_is_by_analogy": true}], "energy_above_that_mixture_meV_per_atom": 85, "lower_form_from_a_second_start": {"space_group": "Pnma", "cell": {"a": 8.329, "b": 3.343, "c": 11.359}, "sites": [["Mg", "4c", 0.1765, 0.25, 0.0369], ["Co", "4c", 0.1115, 0.25, 0.651], ["Ga", "4c", 0.0754, 0.25, 0.4298], ["Ga", "4c", 0.3799, 0.25, 0.3158], ["Ga", "4c", 0.3671, 0.25, 0.7402]]}}, "notes_on_the_results": {"notes": ["Started from a learned potential's guess instead, DFT relaxes the crystal into another form, with space group Pnma and 15.81 Å³ per atom, which is 4 meV per atom lower. That form is antiferromagnetic, with moments of up to 0.79 μB within atomic spheres.", "Neighbours in that form: Mg has 2 Co at 2.76 Å, 8 Ga at 2.87 to 3.34 Å and 4 Mg (2 at 3.34 and 2 at 3.48 Å). Co has 7 Ga at 2.36 to 2.53 Å and 2 Mg at 2.76 Å. Ga1 has 3 Co (2 at 2.46 and 1 at 2.53 Å), 5 Ga (2 at 2.63, 2 at 2.77 and 1 at 2.85 Å) and 2 Mg at 2.92 Å. Ga2 has 2 Co at 2.51 Å (83° apart), 5 Ga (2 at 2.76, 2 at 2.79 and 1 at 2.85 Å) and 3 Mg (1 at 2.98 and 2 at 3.05 Å). Ga3 has 2 Co at 2.36 and 2.38 Å (174° apart), 6 Ga (2 at 2.76, 2 at 2.77 and 2 at 2.79 Å) and 2 Mg at 2.87 Å. The shortest Co–Co distance is 3.34 Å.", "The other values and the later notes are of the crystal, and not of that form.", "This is the lowest state found from 12 collinear starts. The list's distances and energies, per Co, are from rougher runs with fewer k-points, on the structure relaxed from parallel spins. With the two compared states relaxed and with the full k-points, none of them lies lower."]}, "run_times": {"relaxation_and_ground_state": ["The learned potential PET-OMat, first guess at the structure, which DFT may not use (20 atoms): 9 s on 4 vCPUs (AMD EPYC).", "r²SCAN single point, 7 runs (20 atoms): from 39 s (120 k-points, light settings) to 66 s (36 k-points, spin-polarised) on 4 vCPUs (Intel Xeon), summing to 5.5 min.", "r²SCAN single point, 32 runs: from 11 s (20 atoms, 126 k-points, spin-polarised, light settings) to 3.1 min (40 atoms, 150 k-points, spin-polarised) on 16 vCPUs, summing to 28 min.", "r²SCAN relaxation, 8 runs: from 30 s (20 atoms, 120 k-points, 5 steps) to 4.2 min (40 atoms, 144 k-points, spin-polarised, 5 steps) on 16 vCPUs (Intel Xeon), summing to 9.1 min.", "r²SCAN single point with band energies (20 atoms, 144 k-points, bands at 156 k-points): 45 s on 16 vCPUs (Intel Xeon).", "Together these used 11 vCPU-hours."]}}